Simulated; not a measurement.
{"formula": "Rb2KOsO4", "space_group": "I4/mmm", "property": "altermagnetism and spin splitting", "method": {"name": "r²SCAN", "program": "dft", "known_error": "Its classing of a given order agreed with a second analysis for all 137 antiferromagnets in our tests, so it is as sure as the calculated order and structure."}, "notes": ["These values belong to the calculated collinear order, which may well not be the real one, and another order would have others.", "In the calculated order, spins are opposed in half of the Os–Os pairs at 5.89 Å and in all at 6.40 Å. The real crystal's pattern can be another.", "The values leave out spin–orbit coupling.", "The remaining notes are on the crystal's structure and ground state.", "The magnetic orders were compared without spin–orbit coupling, which is strong on Os, and can change which is lowest.", "r²SCAN can choose the wrong magnetic order, or give one to a crystal that really has none."], "caution": "The crystal's structure or ground state is in some doubt; see the notes after the results.", "structure": {"cell": {"a": 6.399, "c": 7.545}, "sites": [["Rb", "4d", 0, 0.5, 0.25], ["K", "2a", 0, 0, 0], ["Os", "2b", 0, 0, 0.5], ["O", "8h", 0.2969, 0.2969, 0]], "relaxed_in": "r²SCAN", "starting_structure": "a calculated one, made by putting other elements into a structure from the Materials Project or the Crystallography Open Database and relaxing it with the learned potential PET-OMat"}, "values": {"is_altermagnet": false, "largest_spin_moment_within_a_sphere_μB": 0.33}, "ground_state": {"method": "r²SCAN", "program": "dft", "energy_above_hull_meV_per_atom": 0, "magnetic_order": "antiferromagnetic", "kind_of_order_is_decided_in_this_method": false}, "notes_on_the_results": {"notes": ["It isn't an altermagnet, since a translation takes one spin's atoms to the other's, which makes the two spins' bands the same at every k-point. None of the orders that were searched is one.", "The remaining notes are on the crystal's structure and ground state.", "The magnetic order is undecided, since the lowest states are too close to rank with confidence.", "The gap depends on the order: in r²SCAN and on the same k-points, another state, with a net moment of 1.0 μB per formula unit, has a gap that is 0.10 eV narrower.", "A distortion to a lower symmetry strains the crystal by up to 0.7% and shifts atoms by up to 0.03 Å, which is averaged out in the structure that is given.", "Without a U, the gap in r²SCAN of a compound with moments on an open d shell can be several times too narrow."]}}